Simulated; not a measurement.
{"formula": "ZrSi2", "space_group": "Cmcm", "property": "dilute substitutional solute", "of": {"solute": "V"}, "method": {"name": "r²SCAN supercell, relaxed in a fixed cell and corrected for its strain", "program": "dft", "known_error": "In pure non-magnetic metals, plain r²SCAN missed 22 measured heats of solution by 0.13 eV on average and up to 0.5, 32 changes of volume by 0.6 Å³ and up to 3.8, with transition metals' the worst, and 18 bindings with a vacancy by 0.07 eV and up to 0.2, and all three heats at saturation were 0.3 to 0.7 eV too high; no compound was checked."}, "notes": ["One atom of V took the place of one of Zr or Si in a supercell of 54 atoms that repeats every 9.3 Å, and the atoms were relaxed in the fixed cell. Each of three unlike sites was calculated.", "No site between the atoms was calculated. Each relaxation kept its starting symmetry, so a lower form with less would have been missed. Zero-point motion and the entropy of vibrations are left out.", "An element's sites are numbered in the order in which the structure lists them."], "caution": "Some of these results are doubtful; see the notes after them.", "values": {"replaces": "Zr", "heat_of_solution_from_its_element_eV": 0.01, "chemical_potential_of_the_replaced_atom_for_that_heat_from_its_element_eV": -1.97, "heat_of_solution_at_saturation_eV": 1.4, "change_of_volume_Å3_per_solute_atom": -8.7, "solute_moment_μB": 0.8}, "structure": {"cell": {"a": 3.687, "b": 14.87, "c": 3.666}, "sites": [["Zr", "4c", 0, 0.1059, 0.25], ["Si", "4c", 0, 0.4483, 0.25], ["Si", "4c", 0, 0.7497, 0.25]], "relaxed_in": "r²SCAN", "starting_structure": "a measured one from the Crystallography Open Database"}, "ground_state": {"method": "r²SCAN", "program": "dft", "energy_above_hull_meV_per_atom": 0, "magnetic_order": "none"}, "notes_on_the_results": {"notes": ["Its heat of solution on Zr is 0.01 eV, counted from bcc V (space group Im-3m). That is for the growth of the host that favours the solute most, with a chemical potential, counted from the element at 0 K, of −1.97 eV for Zr, in equilibrium with elemental Si. It would be 1.03 eV on Si1 and 1.62 eV on Si2, in the growth that favours each. At saturation the heat on Zr is 1.40 eV, with chemical potentials, counted from the elements at 0 K, of −1.37 eV for V and −1.95 eV for Zr, in equilibrium with solid VSi₂ from the Materials Project. The higher that is, the less dissolves.", "Relaxing moves the nearest atoms: 10 Si by 0.07 Å inwards on average. By the cell's stress and the host's bulk modulus, each atom of V would shrink the crystal by 8.7 Å³, or 52% of a mean atom's volume. For the fixed cell's strain, 0.02 eV has been taken off its energy there. The V has a moment of 0.80 μB. A real solute's may fluctuate or be screened, which this calculation can't show, and its size and heat depend on it. The cell has a net moment of 0.84 μB, along the solute's."]}, "run_times": {"this_property": ["Choice of a supercell: 2 s on 16 vCPUs (Intel Xeon).", "r²SCAN single point, 3 runs (6 atoms, 1,728 k-points): 17 to 21 s each on 4 vCPUs (AMD EPYC), summing to 55 s.", "r²SCAN single point, 6 runs (54 atoms): from 38 s (16 k-points, spin-polarised) to 4.7 min (192 k-points, spin-polarised) on 16 vCPUs (AMD EPYC), summing to 12 min.", "r²SCAN relaxation in a fixed cell, 9 runs (54 atoms, 16 k-points): from 22 s (5 steps) to 3.2 min (spin-polarised, 18 steps) on 16 vCPUs, summing to 8.1 min.", "Together these used 5.3 vCPU-hours.", "Its runs, timed or not, include those on the perfect crystal, but not any shared ones behind its elements' energies and its competing phases."]}}